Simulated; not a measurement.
{"formula": "SrCF", "space_group": "C2/m", "property": "effective masses", "method": {"name": "r²SCAN without spin–orbit coupling or phonons, as the bare bands' conductivity masses, averaged over each edge's carriers at 300 K", "program": "The DFT code and BoltzTraP2 26.3.1", "known_error": "We have no test on bands as narrow as its holes', whose masses depend strongly on the functional, and whose real carriers often hop as small polarons, while in our tests the electrons' masses of 12 semiconductors were 8% off HSE06's."}, "notes": ["A carrier's mass is the harmonic mean over directions.", "The distance to the next band is the least at one k-point, among the states within 0.1 eV of the edge.", "A density-of-states mass gives the effective density of states at 300 K, and can lie under the conductivity mass where a band isn't parabolic.", "Values are capped at 50 mₑ. A heavier mass is only rough, and the interpolation's noise can make it far too light.", "Coordinates of k are in the reciprocal axes of the conventional cell.", "The remaining notes are on the crystal's structure and ground state.", "The gap in r²SCAN is typically 20 to 30% too narrow, by our tests."], "values": {"electron_mass_mₑ": 0.91, "electron_masses_by_direction_mₑ": {"at 4° from a": 0.56, "along b": 1.1, "at 4° from the normal to the ab plane": 1.7}, "electron_density_of_states_mass_mₑ": 1.7, "effective_density_of_conduction_states_at_300_K_per_cm3": 5.6e+19, "conduction_bottom_at": "zone-boundary point k = (0.5, 0.5, 0)", "distance_to_the_next_conduction_band_eV": 1.98, "hole_mass_mₑ": 15, "hole_masses_by_direction_mₑ": {"along a": 8.7, "along b": 14, "normal to the ab plane": "over 50"}, "hole_density_of_states_mass_mₑ": 13, "effective_density_of_valence_states_at_300_K_per_cm3": 1.2e+21, "valence_top_at": "zone-boundary point k = (1, 0, −0.5)", "distance_to_the_next_valence_band_eV": 0.61}, "structure": {"cell": {"a": 7.198, "b": 4.097, "c": 7.235, "beta": 95.52}, "sites": [["Sr", "4i", 0.1469, 0, 0.2676], ["C", "4i", 0.453, 0, 0.0682], ["F", "4i", 0.1775, 0, 0.613]], "relaxed_in": "r²SCAN", "starting_structure": "a calculated one from the Alexandria database"}, "ground_state": {"method": "r²SCAN", "program": "dft", "energy_above_hull_meV_per_atom": 16, "magnetic_order": "none"}, "notes_on_the_results": {"notes": ["Holes, whose edge lies at the zone-boundary point k = (1, 0, −0.5): 8.68 mₑ along a, 14.1 along b and 56 normal to the ab plane, with a harmonic mean of 14.7. Their density-of-states mass, with all bands and valleys, is 12.9 mₑ. At the edge's own wavevector, the next band lies 0.87 eV lower. Among the states within 0.1 eV of the edge, that vertical distance falls to about 0.61 eV."]}, "run_times": {"this_property": ["r²SCAN single point with band energies, 5 runs (6 atoms, 96 k-points): from 9 s (bands at 141 k-points) to 16 s (bands at 320 k-points) on 4 vCPUs (AMD EPYC), summing to 59 s.", "BoltzTraP2, band interpolation and Boltzmann transport (6 atoms, 2 bands, 652 irreducible k-points): 9 s on 4 vCPUs (AMD EPYC).", "Together these used 4.5 vCPU-minutes."]}}